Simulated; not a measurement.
{"formula": "Sr3AlHO4", "space_group": "I4/mcm", "property": "phonon spectrum", "method": {"name": "harmonic phonons by finite displacements in r²SCAN", "program": "The DFT code for the forces and phonopy 4.13 for the interpolation, with our own scripts for the force constants and sums", "known_error": "In our tests of r²SCAN on insulators without moments, the highest optical frequency at Γ, without any longitudinal shift, was typically 1.3% from the measured one (91 crystals) and the entropy at 298 K 1.2% (62), with nine in ten within about 6 and 4%, but one soft polar mode was 30% too low."}, "notes": ["The force constants are from frozen waves at 4 distinct wavevectors, on a superlattice that is at least 13 Å across.", "The LO–TO splitting is from Born charges and ε∞ found by perturbation theory with r²SCAN.", "The optical frequencies at Γ are without the shift of the longitudinal modes.", "The sums over the modes are given whether or not the crystal survives to each temperature, and leave out anharmonicity and thermal expansion.", "An instability between the calculated wavevectors could be missed, as could a weak one to a uniform strain.", "The Debye temperature is that of a Debye spectrum with the same mean frequency, and can lie far from the usual one, which rests on the sound waves.", "The dispersion's lines are in the reciprocal axes of the conventional cell, and run from Γ up to the wave that doubles the primitive cell. A point with * is interpolated, which is least sure for the lowest branches, and can make a real mode imaginary. At ζ = 0 the longitudinal modes have their shift for that direction.", "Wavevectors q are in the reciprocal axes of the conventional cell.", "The remaining notes are on the crystal's structure and ground state.", "The gap in r²SCAN is typically 20 to 30% too narrow, by our tests."], "structure": {"cell": {"a": 6.735, "c": 11.178}, "sites": [["Sr", "4a", 0, 0, 0.25], ["Sr", "8h", 0.1681, 0.6681, 0], ["Al", "4b", 0, 0.5, 0.25], ["O", "16l", 0.1428, 0.6428, 0.3518], ["H", "4c", 0, 0, 0]], "relaxed_in": "r²SCAN", "starting_structure": "a calculated one from the Open Quantum Materials Database"}, "values": {"has_imaginary_modes": false, "highest_frequency_cm-1": 1063, "optical_frequencies_at_gamma_cm-1": [75, 79, 79, 92, 92, 116, 120, 120, 127, 130, 142, 146, 169, 175, 175, 181, 181, 189, 189, 197, 201, 201, 228, 237, 243, 247, 247, 270, 291, 314, 419, 419, 421, 433, 433, 450, 493, 622, 693, 695, 695, 695, 695, 695, 700, 744, 758, 977, 977, 1039, 1039], "highest_longitudinal_frequency_at_gamma_cm-1": 1062, "frequencies_at_zone_boundary_cm-1": {"q = (0, 0, 1)": [65, 80, 80, 85, 85, 102, 102, 108, 124, 132, 140, 140, 140, 151, 164, 164, 168, 174, 175, 179, 179, 183, 183, 203, 203, 225, 236, 256, 256, 263, 300, 340, 353, 405, 405, 406, 431, 431, 454, 456, 640, 684, 684, 698, 711, 711, 714, 737, 749, 822, 978, 978, 1041, 1041], "q = (1/2, 1/2, 0)": [71, 79, 88, 88, 94, 94, 113, 113, 120, 121, 121, 135, 139, 149, 161, 164, 168, 170, 171, 174, 182, 186, 196, 204, 236, 242, 254, 256, 257, 262, 264, 266, 351, 387, 392, 422, 443, 455, 459, 479, 623, 655, 694, 697, 699, 708, 739, 741, 749, 757, 974, 974, 1054, 1063], "q = (1/2, 0, 1/2)": [73, 73, 79, 79, 99, 99, 109, 109, 123, 123, 135, 135, 140, 140, 151, 151, 164, 164, 173, 173, 206, 206, 209, 209, 216, 216, 232, 232, 267, 267, 289, 289, 361, 361, 424, 424, 440, 440, 467, 467, 653, 653, 694, 694, 706, 706, 733, 733, 754, 754, 1008, 1008, 1031, 1031]}, "dispersion_cm-1": {"(ζ, 0, 0)": {"ζ = 0": [0, 0, 0, 75, 79, 79, 92, 107, 116, 120, 120, 127, 130, 142, 146, 169, 175, 177, 181, 181, 189, 197, 200, 201, 228, 237, 243, 247, 247, 270, 291, 298, 314, 419, 421, 433, 433, 447, 450, 493, 622, 693, 695, 695, 695, 695, 700, 744, 747, 758, 977, 1012, 1039, 1062], "ζ = 1/2*": [72, 74, 80, 84, 94, 98, 110, 119, 125, 127, 133, 137, 138, 140, 143, 145, 153, 169, 180, 187, 189, 195, 196, 207, 220, 223, 226, 254, 259, 262, 296, 299, 351, 376, 410, 428, 432, 454, 458, 473, 629, 664, 695, 696, 696, 710, 733, 742, 744, 760, 1008, 1009, 1024, 1040], "ζ = 1": [65, 80, 80, 85, 85, 102, 102, 108, 124, 132, 140, 140, 140, 151, 164, 164, 168, 174, 175, 179, 179, 183, 183, 203, 203, 225, 236, 256, 256, 263, 300, 340, 353, 405, 405, 406, 431, 431, 454, 456, 640, 684, 684, 698, 711, 711, 714, 737, 749, 822, 978, 978, 1041, 1041]}, "(ζ, ζ, 0)": {"ζ = 0": [0, 0, 0, 75, 79, 79, 92, 107, 116, 120, 120, 127, 130, 142, 146, 169, 175, 177, 181, 181, 189, 197, 200, 201, 228, 237, 243, 247, 247, 270, 291, 298, 314, 419, 421, 433, 433, 447, 450, 493, 622, 693, 695, 695, 695, 695, 700, 744, 747, 758, 977, 1012, 1039, 1062], "ζ = 1/4*": [49, 63, 78, 84, 86, 92, 92, 107, 121, 121, 125, 138, 141, 145, 147, 147, 161, 179, 180, 182, 187, 197, 199, 200, 225, 237, 243, 250, 250, 266, 283, 288, 334, 397, 412, 420, 438, 456, 458, 487, 624, 667, 691, 693, 699, 701, 733, 742, 750, 752, 976, 1009, 1034, 1062], "ζ = 1/2": [71, 79, 88, 88, 94, 94, 113, 113, 120, 121, 121, 135, 139, 149, 161, 164, 168, 170, 171, 174, 182, 186, 196, 204, 236, 242, 254, 256, 257, 262, 264, 266, 351, 387, 392, 422, 443, 455, 459, 479, 623, 655, 694, 697, 699, 708, 739, 741, 749, 757, 974, 974, 1054, 1063]}, "(0, 0, ζ)": {"ζ = 0": [0, 0, 0, 75, 79, 79, 92, 92, 116, 120, 120, 130, 142, 145, 146, 169, 175, 175, 181, 181, 189, 189, 197, 201, 201, 237, 243, 247, 247, 270, 291, 314, 322, 419, 419, 421, 433, 433, 457, 493, 693, 695, 695, 695, 695, 695, 700, 710, 744, 831, 977, 977, 1039, 1039], "ζ = 1/2*": [54, 54, 75, 84, 84, 92, 95, 95, 110, 132, 132, 138, 142, 142, 148, 170, 170, 173, 184, 184, 189, 189, 193, 193, 197, 210, 240, 253, 253, 279, 311, 316, 333, 411, 412, 412, 432, 432, 456, 476, 672, 686, 686, 695, 704, 707, 707, 729, 741, 827, 977, 977, 1040, 1040], "ζ = 1": [65, 80, 80, 85, 85, 102, 102, 108, 124, 132, 140, 140, 140, 151, 164, 164, 168, 174, 175, 179, 179, 183, 183, 203, 203, 225, 236, 256, 256, 263, 300, 340, 353, 405, 405, 406, 431, 431, 454, 456, 640, 684, 684, 698, 711, 711, 714, 737, 749, 822, 978, 978, 1041, 1041]}}, "density_of_states": {"bin_width_cm-1": 100, "percent_of_modes": [11, 31, 17, 5, 11, 0, 8, 10, 0, 3, 5]}, "mean_frequency_cm-1": 368, "mean_frequency_by_element_cm-1": {"Sr": 139, "Al": 486, "O": 378, "H": 893}, "debye_temperature_of_the_mean_frequency_K": 705, "widest_gap_cm-1": 143, "branch_groups": [{"branches": 40, "range_cm-1": [0, 493], "kinetic_energy_percent": {"O": 46, "Sr": 45}}, {"branches": 10, "range_cm-1": [622, 831], "kinetic_energy_percent": {"O": 55, "Al": 25, "H": 20}}, {"branches": 4, "range_cm-1": [974, 1063], "kinetic_energy_percent": {"H": 98}}], "zero_point_energy_meV_per_atom": 68.4, "vibrational_free_energy_meV_per_atom": {"50 K": 68, "100 K": 66, "200 K": 55, "298 K": 35, "600 K": -59, "1000 K": -238}, "vibrational_entropy_J_per_K_mol_atoms": {"50 K": 1.7, "100 K": 6.5, "200 K": 15.3, "298 K": 22.1, "600 K": 36.8, "1000 K": 48.8}, "isochoric_heat_capacity_J_per_K_mol_atoms": {"50 K": 4.1, "100 K": 9.8, "200 K": 15.6, "298 K": 18.8, "600 K": 22.8, "1000 K": 24.1}, "isochoric_specific_heat_at_298_K_J_per_g_K": 0.477, "mean_on_site_force_constant_N_per_m": {"Sr": 122, "Al": 454, "O": 177, "H": 49}, "rms_displacement_along_one_axis_at_298_K_Å": {"Sr": 0.084, "Al": 0.067, "O": 0.099, "H": 0.158}, "rms_displacement_along_one_axis_at_0_K_Å": {"Sr": 0.04, "Al": 0.043, "O": 0.063, "H": 0.143}, "rms_displacement_by_axis_at_298_K_Å": {"Sr": {"c": 0.082, "perpendicular to c": 0.085}, "Al": {"c": 0.058, "perpendicular to c": 0.071}, "O": {"c": 0.082, "perpendicular to c": 0.106}, "H": {"c": 0.19, "perpendicular to c": 0.139}}}, "ground_state": {"method": "r²SCAN", "program": "dft", "energy_above_hull_meV_per_atom": 0, "magnetic_order": "none"}, "notes_on_the_results": {"notes": ["The zone's boundary is listed only where a wave doubles the cell. The softest mode there has 55% of its kinetic energy on O and 44% on Sr. H moves furthest."]}, "run_times": {"this_property": ["r²SCAN single point, 13 runs (18 atoms, 4×4×4 k-mesh): 10 to 24 s each on 4 vCPUs (AMD EPYC), summing to 4.5 min.", "r²SCAN single point, 29 runs (36 atoms, 32 k-points): 12 to 23 s each on 16 vCPUs, summing to 7.7 min.", "r²SCAN DFPT permittivity and Born charges with their ground state (18 atoms, 32 k-points, further k-points of its own for the field's response): 13 s on 16 vCPUs (Intel Xeon).", "phonopy, phonon spectrum and thermal properties from given force constants (18 atoms): 14 s on 4 vCPUs (Intel Xeon).", "phonopy, phonon density of states from given force constants (18 atoms): 6 s on 4 vCPUs (Intel Xeon).", "phonopy, phonon dispersion from given force constants (18 atoms): 1 s on 4 vCPUs (Intel Xeon).", "Together these used 2.4 vCPU-hours."]}}